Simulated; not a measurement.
{"step": "SiH3N(CH3)2* → SiH2N(CH3)2* + H*", "covered_by": "Si*, 18 in the cell, or 15.6 a nm²", "face": "NiSi₂(111)", "about": "Part of a network of reactions for the thermal atomic layer deposition of NiSi2 on itself. The slab was cut from the crystal at rev-vdW-DF2's lattice (a = 5.437 Å), and is 10.9 Å thick, with its lowest 50% of atoms held and Si outermost. In rev-vdW-DF2 it had the lowest surface energy of 18 endings of 9 low-index faces that aren't polar, each in its smallest cell, at chemical potentials midway between those of the film's equilibria with its two neighbouring solids. In rev-vdW-DF2's tests of this slab with Cl, CO and an adatom, a finer k-mesh than the energies' moved an energy of adsorption by up to 0.02 eV (2.5%), a wider cell (where the site was the same) by 0.009 eV (1.1%), and more held layers by 0.01 eV (1.2%), where the percentages are of those energies' mean size.", "method": "Plane-wave PAW DFT in our DFT code. rev-vdW-DF2 made the structures and vibrations, from starts that learned potentials proposed, and r²SCAN+rVV10, optB88-vdW and RPBE are single points on those structures. optB88-vdW is close kin to rev-vdW-DF2, so their agreement shows little. RPBE has no dispersion, so it binds large fragments too weakly, to the slab and to each other. A star marks what is adsorbed. Energies are electronic, with no zero-point energy unless they say so. PET-MAD ran with D3 dispersion. The slab is Ni36Si72, with its lowest 54 atoms held, in a cell of 1.15 nm² by 30 Å, with a dipole correction. Its k-mesh is 2×2 shifted for structures and 3×3 shifted for energies, which are extrapolated from a Gaussian smearing of 0.2 eV. Each energy had a search for lower electronic states. rev-vdW-DF2's also tested for a magnet, and the other methods have spin only where it found one. In a bond or a structure the slab's atoms are marked (s) and the layer's (l), and z is from the slab's highest atom under the layer alone. Atoms count as bonded within 1.22 times the sum of their covalent radii plus 0.1 Å, and hollows of different stacking aren't told apart. Wavenumbers are with the slab held still, so by the reduced mass the stretch of a bond to one of its atoms is too low, by up to about half where that atom is much the lighter. The layer is held still too, so the stretch of a heavy atom's bond to one of its light atoms can be several times too low. The layer serves as the surface. Its atoms stay near their places in the lowest arrangement found in which all touch the slab, and none of the slab's moves by over about 1.8 Å. Each energy is taken against that layer alone. Whatever the equation names is added to the whole layer. Whether such a layer would form, or last at a process's temperature, isn't tested here. Each reactant and product is at its lowest found, in a cell of its own with the whole layer. But SiH3N(CH3)2* was sought by landing the free molecule, so a lower form may lie behind a barrier. A path may pass through such a form, and the values still count from the given one.", "the_layer_alone_in_rev-vdW-DF2": {"copies_by_their_bonds": {"Si to 1 Ni and 3 Si": 9, "Si to 1 Si": 9}, "contacts_of_bonding_length_between_copies": {"Si–Si": 27}}, "search": "The learned potential PET-MAD began 18 scans and 40 guesses with the bonds half made, and refined the lowest. Another search began from a low pose of SiH3N(CH3)2* that DFT had relaxed. DFT tried only the lowest few paths, and a lower one may exist. Moves between sites are taken to be faster than the step.", "known_errors": ["Against 15 barriers of small molecules on Ru, Rh, Ir and NiAl, derived from measurements (three are those of functionals that match molecular beams, one of them RPBE), the mean absolute error was 0.41 eV (46% of the mean size) in rev-vdW-DF2, 0.50 (55%) in r²SCAN+rVV10, 0.35 (39%) in optB88-vdW and 0.16 (18%) in RPBE. On average rev-vdW-DF2 put the 7 from the gas 0.56 eV (77%) too low, the 5 splittings on the surface 0.29 eV (31%) too low and the 3 recombinations 0.28 eV (22%) too high. In rev-vdW-DF2, 29 differences between them of over 0.2 eV (0.87 on average) were 58% off, and 86% had the right sign. So rev-vdW-DF2 missed our pass mark (0.2 eV and 25%, with differences under 50% off and 85% right in sign). RPBE met it. Trends between faces are barely tested. No measured case had a halogen, a precursor or a large ligand, or was on Mo or a silicide.", "That check is of clean faces. Among spectators only two values were checked, water's binding among O on Ru and CO's barrier to burning among O on Rh (with 0.44 of a layer, against the measured 0.5), and the mean absolute error was 0.18 eV (20% of the mean size) in rev-vdW-DF2, 0.33 (37%) in r²SCAN+rVV10, 0.18 (21%) in optB88-vdW and 0.27 (30%) in RPBE. These are too few for a pass.", "A lower arrangement may exist. A fragment that is no step's reactant has seldom had such a start.", "Of 161 random states and tops on covered faces, a search twice as long from another seed found one lower by over 0.1 eV for 29 (18%), by 1.12 eV at most, and only a higher one for 25. It found one for 1 of the 2 that had none.", "In 14 random cases with no spin in the narrower cells, VASP's r²SCAN+rVV10 gave the saddles' heights over their two ends within 0.008 eV of this program's on average (1.0% of their mean size), and 0.04 eV at worst."], "outcome": "The top is a saddle that was converged on DFT's forces, with a negative curvature along its mode. DFT relaxations from its two sides gave the structures before and after it. Those could stop at 0.05 eV/Å, so either may be a shelf and no true minimum.", "top_above_the_reactants_eV": {"covered": {"rev-vdW-DF2": 0.83, "r²SCAN+rVV10": 0.89, "optB88-vdW": 0.89, "RPBE": 0.79, "range": "0.10 eV, 12% of their mean size (0.06 eV without RPBE)"}, "clean": {"rev-vdW-DF2": 0.28, "r²SCAN+rVV10": 0.29, "optB88-vdW": 0.33, "RPBE": 0.32}}, "top_above_the_free_molecule_eV": {"covered": {"rev-vdW-DF2": -0.04, "r²SCAN+rVV10": -0.05, "optB88-vdW": -0.21, "RPBE": 1.04, "range": "1.25 eV, 373% of their mean size (0.17 eV without RPBE)", "signs": "differ, but only by RPBE's"}, "clean": {"rev-vdW-DF2": -0.65, "r²SCAN+rVV10": -0.77, "optB88-vdW": -0.64, "RPBE": 0.48}}, "top_above_the_products_eV": {"covered": {"rev-vdW-DF2": 0.84, "r²SCAN+rVV10": 0.87, "optB88-vdW": 0.88, "RPBE": 0.89, "range": "0.05 eV, 6% of their mean size (0.04 eV without RPBE)"}, "clean": {"rev-vdW-DF2": 0.72, "r²SCAN+rVV10": 0.88, "optB88-vdW": 0.76, "RPBE": 0.79}}, "reaction_energy_eV": {"covered": {"rev-vdW-DF2": -0.02, "r²SCAN+rVV10": 0.02, "optB88-vdW": 0.0, "RPBE": -0.09, "range": "0.11 eV, of values near zero (0.04 eV without RPBE)", "signs": "too near zero to tell"}, "clean": {"rev-vdW-DF2": -0.44, "r²SCAN+rVV10": -0.59, "optB88-vdW": -0.43, "RPBE": -0.47}}, "rise_of_the_top_from_the_clean_face_eV": {"rev-vdW-DF2": 0.61, "r²SCAN+rVV10": 0.71, "optB88-vdW": 0.44, "RPBE": 0.56, "range": "0.27 eV, 47% of their mean size (0.27 eV without RPBE)", "signs": "agree"}, "rates": {"about": "By transition-state theory, at kT/h over the highest in free energy of the top and the two sides, with no tunnelling, diffusion or count of equivalent paths. Where two fragments meet, a constant is per site, and is to be multiplied by both coverages. The adsorbate's atoms vibrate harmonically on a rigid slab, with imaginary modes and those under 50 cm⁻¹ raised to that, which understates the entropy of what is loosely bound. They leave out the layer's own vibrations and the entropy of its arrangements.", "°C": [200, 300, 400], "forward": {"rev-vdW-DF2_zero_point_change_to_the_top_eV": -0.14, "rev-vdW-DF2_prefactor_over_the_top_at_300_°C_per_s": "1.8e+13", "log10_rate_constant_per_s": {"rev-vdW-DF2": [5.8, 7.2, 8.2], "r²SCAN+rVV10": [5.2, 6.6, 7.7], "optB88-vdW": [5.2, 6.7, 7.7], "RPBE": [6.2, 7.5, 8.4], "range": [1.0, 0.9, 0.7], "range_without_RPBE": [0.6, 0.6, 0.5]}}, "backward": {"rev-vdW-DF2_zero_point_change_to_the_top_eV": -0.1, "rev-vdW-DF2_prefactor_over_the_top_at_300_°C_per_s": "5.0e+13", "log10_rate_constant_per_s": {"rev-vdW-DF2": [5.7, 7.2, 8.2], "r²SCAN+rVV10": [5.4, 6.9, 8.0], "optB88-vdW": [5.3, 6.8, 7.9], "RPBE": [5.3, 6.8, 7.9], "range": [0.4, 0.4, 0.3], "range_without_RPBE": [0.4, 0.4, 0.3]}}, "from_the_gas": {"about": "Of an ideal gas that is trapped at every collision, and then either leaves or takes this step, on 15 sites a nm².", "collisions_per_site_and_s_at_10_Pa": [9300.0, 8500.0, 7800.0], "log10_chance_per_collision": {"rev-vdW-DF2": [-3.8, -3.9, -3.8], "r²SCAN+rVV10": [-3.7, -3.7, -3.7], "optB88-vdW": [-2.1, -2.4, -2.6], "RPBE": [-15.4, -13.4, -11.9], "range": [13.3, 11.0, 9.3], "range_without_RPBE": [1.7, 1.5, 1.2]}}}, "in_rev-vdW-DF2": {"apart": {"SiH3N(CH3)2*": "N to 1 Si", "SiH2N(CH3)2*": "N to 1 Si; Si to 1 Si", "H*": "H to 1 Si"}, "along_the_path": {"before": {"eV_against_the_top_on_the_structures_mesh": -0.82, "parting_Si10–H11_Å": 1.48, "bonded": "N to 1 Si"}, "top": {"eV_against_the_top_on_the_structures_mesh": 0.0, "parting_Si10–H11_Å": 1.89, "bonded": "N to 1 Si; Si to 1 Si; H to 1 Si"}, "after": {"eV_against_the_top_on_the_structures_mesh": -0.71, "parting_Si10–H11_Å": 2.99, "bonded": "N to 1 Si; Si to 1 Si; H to 1 Si"}}, "at_the_top": {"bonds_to_the_slab_Å": {"N5–Si(l)": [1.88], "Si10–Si(l)": [2.79], "H11–Si(l)": [1.63]}, "own_bonds_Å": {"C1–N5": 1.49, "N5–C6": 1.49, "N5–Si10": 1.98, "Si10–H11": 1.89, "Si10–H12": 1.51, "Si10–H13": 1.51}, "bader_charge_e": -0.83, "bader_charges_e": {"C1": 0.28, "N5": -1.51, "C6": 0.28, "Si10": 1.77}, "work_function_eV": {"the_layer_alone": 4.77, "with_it": 3.88}, "wavenumbers_cm-1": "489i 48 62 95 100 149 212 216 250 277 303 310 461 490 579 757 766 856 868 1004 1077 1101 1144 1202 1373 1385 1411 1420 1430 1439 1446 2052 2078 2929 2930 3002 3004 3021 3022", "structure_Å": "C1 0.00 0.00 5.41; H2 -0.04 1.01 4.97; H3 -0.95 -0.51 5.21; H4 0.15 0.09 6.49; N5 1.13 -0.77 4.82; C6 1.22 -2.11 5.44; H7 1.37 -2.00 6.53; H8 0.30 -2.68 5.26; H9 2.07 -2.66 5.02; Si10 2.84 0.24 4.82; H11 4.36 1.11 4.11; H12 2.42 1.35 5.75; H13 3.62 -0.72 5.69; Si(l) 1.08 -0.82 2.94; Si(l) 4.95 1.42 2.62"}}, "notes": ["SiH3N(CH3)2* is taken as it lands from the gas, with no full bond from its Si to the slab. A form with one may be much lower, and may be the one in which it lands on another face.", "The two faces' tops are bound in unlike ways, so their difference includes a change of path.", "In RPBE the reactant lies above the free molecule at this structure, so barriers and rates from that state mean little there."], "doubts": ["Some of these results are doubtful; see the notes after them."], "notes_on_the_results": {"doubts": ["SiH3N(CH3)2* moves an atom of the slab or the layer by 1.18 Å, so it doesn't simply lie on the face as that was cut.", "SiH2N(CH3)2* moves an atom of the slab or the layer by 1.18 Å, so it doesn't simply lie on the face as that was cut.", "The top moves an atom of the slab or the layer by 1.28 Å, so it doesn't simply lie on the face as that was cut."]}, "run_times": ["a search for a fragment's layers with the learned potential PET-MAD (129 atoms): 3,088 s on 16 vCPUs (AMD EPYC).", "anneals by molecular dynamics, and relaxations with a learned potential, and not DFT (126 atoms): 99 s on one shared H100.", "relaxations with a learned potential, and not DFT (126 atoms): 1 s on one shared H100.", "rev-vdW-DF2 relaxation of a slab in our DFT code, 2 runs (126 atoms): 89 to 94 s each on 16 vCPUs (AMD EPYC, Intel Xeon).", "rev-vdW-DF2 single point on a slab in our DFT code, with a search for lower electronic states, 4 runs (126 to 139 atoms): 62 to 525 s each on 16 vCPUs (AMD EPYC, Intel Xeon).", "a search for a fragment's poses with the learned potential PET-MAD (139 atoms): 1,220 s on 16 vCPUs (AMD EPYC).", "a search for a step's saddles with the learned potential PET-MAD, 2 runs (139 atoms): 1,691 to 2,738 s each on 16 vCPUs (AMD EPYC, Intel Xeon).", "rev-vdW-DF2 search for a saddle and its ends in our DFT code, with the learned potential PET-MAD choosing the steps, 2 runs (139 atoms): 1,990 to 4,755 s each on 16 vCPUs (Intel Xeon).", "r²SCAN+rVV10 single point on a slab in our DFT code, with a search for lower electronic states, 2 runs (126 to 139 atoms): 197 to 443 s each on 16 vCPUs (AMD EPYC, Intel Xeon).", "optB88-vdW single point on a slab in our DFT code, with a search for lower electronic states, 2 runs (126 to 139 atoms): 125 to 143 s each on 16 vCPUs (Intel Xeon).", "RPBE single point on a slab in our DFT code, with a search for lower electronic states, 2 runs (126 to 139 atoms): 53 to 97 s each on 16 vCPUs (AMD EPYC, Intel Xeon).", "rev-vdW-DF2 force constants of an adsorbate by finite differences in our DFT code, 3 runs (139 atoms): 727 to 1,335 s each on 16 vCPUs (Intel Xeon)."]}